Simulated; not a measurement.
{"formula": "SrY5Bi6", "space_group": "C2/m", "property": "plasma frequency and Fermi velocity", "method": {"name": "r²SCAN+rVV10", "program": "The DFT code and BoltzTraP2 26.3.1", "known_error": "In our tests on 28 metals, its plasma frequencies missed the measured ones by 13% in the median and were mostly too high, most of all in the magnets Fe and FeSn, at 1.7 and 2.6 times the measured."}, "notes": ["BoltzTraP2 interpolated the bands from 165 irreducible k-points. The sums over the Fermi surface are at 300 K, without spin–orbit coupling. The plasma frequency is Drude's, unscreened. All electrons are taken to have one mean free path λ, which isn't calculated. Correlations that make electrons heavier are left out."], "values": {"plasma_frequency_eV": 2.74, "rms_fermi_velocity_1e5_m_per_s": 6.67, "resistivity_times_mean_free_path_1e-16_ohm_m2": 45.6, "lowest_plasma_frequency_eV": 2.71, "highest_plasma_frequency_eV": 2.76, "resistivity_times_mean_free_path_along_best_axis_1e-16_ohm_m2": 45.2, "resistivity_times_mean_free_path_along_worst_axis_1e-16_ohm_m2": 46.3}, "structure": {"cell": {"a": 7.792, "b": 13.507, "c": 7.799, "beta": 109.57}, "sites": [["Sr", "2a", 0, 0, 0], ["Y", "2d", 0, 0.5, 0.5], ["Y", "4g", 0, 0.3319, 0], ["Y", "4h", 0, 0.1624, 0.5], ["Bi", "4i", 0.2598, 0, 0.7467], ["Bi", "8j", 0.2419, 0.328, 0.7429]], "relaxed_in": "r²SCAN+rVV10", "starting_structure": "a calculated one from the Alexandria database"}, "ground_state": {"method": "r²SCAN+rVV10", "program": "dft", "energy_above_hull_meV_per_atom": 25, "magnetic_order": "none"}, "notes_on_the_results": {"notes": ["The plasma frequency is 2.76 eV along b, 2.74 at 10° from [10−1] and 2.71 at 10° from [101], with a root mean square of 2.74. On their own k-mesh, these sums have 0.21 states per eV and atom at the Fermi level.", "The resistivity times λ is 45.2 × 10⁻¹⁶ Ω m² along b, 45.5 at 10° from [10−1] and 46.3 at 10° from [101], with a harmonic mean of 45.6."]}, "run_times": {"this_property": ["r²SCAN+rVV10 single point with band energies, 3 runs (12 atoms, 5×5×5 k-mesh): from 16 s (bands at 68 k-points) to 29 s (bands at 320 k-points) on 16 vCPUs (AMD EPYC), summing to 64 s.", "BoltzTraP2, band interpolation and Boltzmann transport, 2 runs (12 atoms, 5 bands): 5 s (68 irreducible k-points) and 6 s (165 irreducible k-points) on 4 vCPUs (AMD EPYC).", "Together these used 18 vCPU-minutes."]}}